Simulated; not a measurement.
{"formula": "C24H22Mn3N28", "space_group": "C2", "property": "refractive index and optical absorption", "method": {"name": "r²SCAN+rVV10 by independent particles, moved to HSE06's gap, without excitons, local fields, phonons or spin–orbit coupling", "program": "dft", "known_error": "We have no test on magnets, and in our tests on 54 other crystals with direct gaps over 1.2 eV, it missed the refractive index measured below the gap by 3% on average."}, "notes": ["The onsets share the error of HSE06's gap. We have no test on such magnets, and in our tests on 44 magnetic insulators of 3d metals HSE06 missed the measured gap by 0.7 eV on average.", "Coordinates of k are in the reciprocal axes of the conventional cell.", "The remaining notes are on the crystal's structure and ground state.", "r²SCAN makes azides too stable beside N₂. So an azide can seem stable though the real one would release energy by giving off N₂.", "Without a U, the gap in r²SCAN+rVV10 of a compound with moments on an open d shell can be several times too narrow.", "r²SCAN+rVV10 can choose the wrong magnetic order, or give one to a crystal that really has none."], "caution": "Some of these results are doubtful; see the notes after them.", "structure": {"cell": {"a": 16.784, "b": 10.728, "c": 12.361, "beta": 129.66}, "sites": [["Mn", "2a", 0, -0.0005, 0], ["Mn", "4c", 0.114, 0.5325, 0.0301], ["C", "4c", 0.0542, 0.0518, 0.2934], ["C", "4c", 0.0989, 0.0327, 0.4331], ["C", "4c", 0.1213, 0.4892, 0.7798], ["C", "4c", 0.1207, 0.5186, 0.6699], ["C", "4c", 0.1349, 0.8783, 0.2927], ["C", "4c", 0.1262, 0.6429, 0.6445], ["C", "4c", 0.1337, 0.696, 0.8389], ["C", "4c", 0.132, 0.7335, 0.7296], ["C", "4c", 0.1389, 0.7862, 0.9335], ["C", "4c", 0.1518, 0.7984, 0.2148], ["C", "4c", 0.1644, 0.9312, 0.5036], ["C", "4c", 0.1825, 0.8526, 0.4325], ["N", "4c", 0.0561, 0.5277, 0.1436], ["N", "4c", 0.0709, 0.9767, 0.2238], ["N", "4c", 0.0923, 0.5386, 0.2639], ["N", "4c", 0.1135, 0.1253, 0.0414], ["N", "4c", 0.114, 0.8288, 0.0891], ["N", "4c", 0.1186, 0.232, 0.0236], ["N", "4c", 0.1251, 0.5503, 0.3785], ["N", "4c", 0.1219, 0.7408, 0.0164], ["N", "4c", 0.114, 0.211, 0.697], ["N", "4c", 0.1269, 0.3363, 0.0062], ["N", "4c", 0.1288, 0.5754, 0.8637], ["N", "4c", 0.16, 0.9047, 0.9314], ["N", "4c", 0.1676, 0.1247, 0.7451], ["N", "4c", 0.2226, 0.0348, 0.7926], ["H", "4c", 0.0019, 0.1294, 0.2349], ["H", "4c", 0.0815, 0.097, 0.4831], ["H", "4c", 0.1164, 0.3933, 0.8024], ["H", "4c", 0.115, 0.4448, 0.6056], ["H", "4c", 0.1247, 0.6682, 0.5584], ["H", "4c", 0.1354, 0.8314, 0.7116], ["H", "4c", 0.1637, 0.9673, 0.9959], ["H", "4c", 0.1815, 0.936, 0.8751], ["H", "4c", 0.196, 0.7131, 0.264], ["H", "4c", 0.2017, 0.9159, 0.6133], ["H", "4c", 0.2329, 0.7722, 0.483]], "relaxed_in": "r²SCAN+rVV10", "starting_structure": "a measured one from the Crystallography Open Database"}, "values": {"refractive_index_at_long_wavelengths": 1.9, "electronic_permittivity": 3.62, "refractive_index_at_589_nm": 2.06, "refractive_index_at_589_nm_by_polarisation": {"nearly perpendicular to the bc plane": 1.67, "along b": 2.21, "at 7° from c": 2.26}, "birefringence_at_long_wavelengths": 0.451, "birefringence_at_589_nm": 0.591, "abbe_number": null, "onset_of_direct_absorption_at_1_per_μm_eV": 1.86, "onset_above_band_gap_eV": 0.05, "onset_of_direct_absorption_at_10_per_μm_eV": 2.3, "direct_absorption_at_589_nm_per_μm": 1.6, "efficiency_of_an_ideal_solar_cell_0.5_μm_thick_by_direct_absorption_percent": 15.5}, "ground_state": {"method": "r²SCAN+rVV10", "program": "dft", "energy_above_hull_meV_per_atom": 297, "magnetic_order": "ferrimagnetic", "kind_of_order_is_decided_in_this_method": false}, "notes_on_the_results": {"notes": ["Every transition is moved up by 1.07 eV, which makes the least direct gap 1.82 eV, as in HSE06. That is also its band gap, to within 0.02 eV.", "The transition across r²SCAN+rVV10's least direct gap, at a point near k = (0.08, 0.28, 0), is forbidden or nearly so: its Kane energy 2|p|²/m is under 0.01 eV. The first transition at that point whose mean Kane energy is 1 eV or more lies 2.10 eV higher.", "Some polarisation reaches 1 per μm at 1.82 eV, and each has done so by 2.25 eV. But they don't all reach it at once until 3.23 eV.", "Up to 9 eV, the mean ε₂, smoothed by 0.1 eV, has 5 peaks, of which the lowest in energy and the most prominent are 0.79 at 2.4 eV, 2.2 at 3.9 eV, 2.4 at 4.9 eV and 4.2 at 7.0 eV.", "Light of 589 nm lies above the direct gap, so the index there is the real part of a complex one, which we haven't tested and which can change fast with the wavelength. The mean index doesn't rise from 656 nm to 486, where it is 1.99 and 1.85, so it has no Abbe number.", "Sunlight (AM1.5G) offers 19.5 mA/cm² above the band gap of 1.81 eV, of which a film 500 nm thick on a mirror, with no reflection at its front, absorbs 11.3. With only the radiative loss of a perfect absorber with that gap, a film's efficiency would be 15.5%. That is as uncertain as the absorption near the edge.", "The shift exceeds the gap that it corrects, so the strength of the absorption near the edge is uncertain. Where that absorption is strong, the index is uncertain too, even at long wavelengths. In a magnet one shift for all transitions is crude, and those within an ion's own shell, which colour many such crystals, are missing. Local fields would lower the index and the absorption most for light polarised perpendicular to its chains.", "The remaining notes are on the crystal's structure and ground state.", "Its volume ends 6% smaller than in the measured structure from which it began. The calculation leaves out thermal and zero-point expansion.", "The magnetic order is undecided, since the lowest states are too close to rank with confidence."]}, "run_times": {"this_property": ["HSE06 single point with band energies (77 atoms, 12 k-points, bands at 5 k-points, spin-polarised): 2.4 min on 32 vCPUs (AMD EPYC).", "r²SCAN+rVV10 single point with independent-particle optics (77 atoms, 48 k-points, 24-point k-mesh for the optics, 367 bands, k·p interpolation between the k-points, spin-polarised): 3.7 min on 16 vCPUs (AMD EPYC).", "r²SCAN+rVV10 single point with independent-particle optics (77 atoms, 48 k-points, 1 k-point for the optics, 109 empty bands, spin-polarised): 5.3 min on 16 vCPUs (AMD EPYC).", "Together these used 3.7 vCPU-hours."]}}